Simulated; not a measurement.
{"material": "ScNi on c-BN(001)", "family": "contacts to nitride semiconductors", "design": {"semiconductor": "c-BN", "face": "(001)", "contact": "ScNi"}, "name": "ScNi on c-BN(001)", "semiconductor": "c-BN", "semiconductor_face": "(001)", "contact": "ScNi", "contact_structure": "relaxed from COD 1523178", "contact_space_group": "Pm-3m", "spin": "none, so any magnetic order is left out", "terminating_element": null, "segregated_element": null, "method": "Periodic cells of alternating semiconductor and contact, each with two interfaces and its own orientation of the contact, which takes the strain. The learned potential PET-MAD chose each cell's endings and arrangement. Our DFT code then relaxed all but the semiconductor's middle in r²SCAN (PAW, 480 eV). A barrier joins r²SCAN's Fermi level to the bulk's HSE06 band edges through the electrostatic potential in that middle, with spin–orbit coupling in the valence edge. It and the interface energy are means of the cell's two interfaces. The interface energy is against the bulk semiconductor and the strained contact, whose strain energy is the learned potential's, at the chemical potentials given, which are in the middle of any range that is left free, and against the pure element for any added atoms. That with no reservoir has each cell at the potentials that favour it least, of those that the two crystals allow. A relaxation has settled once its forces are under 0.12 eV/Å and the next step promises under 0.03 eV, or once they are under 0.35 eV/Å and two steps have gained under 0.03 eV.", "check_against_measurements": {"summary": "This method failed its comparison with measurements on such contacts. Against published electron barriers of 13 contacts on GaN and AlN, it was 1.16 eV off (root mean square), though studies of n-type and p-type layers differ by more than that among themselves. Within one study, the difference between two contacts was 1.00 eV off, which is worse than the 0.42 eV of predicting none. AlGaN₂, BN, most compounds and interface energies are unchecked. That comparison came before the search was made to favour stoichiometric faces, and a rerun of most of its cases was still worse than predicting none. The calculated gaps of GaN and AlN are 3.15 and 5.61 eV, against a measured 3.43 (Liu et al., MRS Proceedings) and 6.02 (Physical Review B 82, 075208, 2010). So these values are this method's, and aren't known to be a real contact's.", "properties": {}}, "notes": ["every interface is clean and at 0 K; the search lets the outer 3 to 4 Å of each crystal mix, which for a reactive metal can take up most or all of the contact, as that may be only 11 Å thick", "the search is short and can miss the lowest arrangement, and the barriers have no image lowering or band bending", "the k-mesh is shifted to leave out the zone's centre, so states at a band's very edge aren't sampled; a negative barrier means that the Fermi level lies in the band, and its size is rough", "VASP supplied the band edges' small steps from the k-mesh to the true extrema, and the spin–orbit shift", "in choosing the cells, any more or less N than a stoichiometric face has was priced at whichever end of the semiconductor's range of chemical potentials favours it least"], "caution": "Some of these results are doubtful; see the notes after them.", "electron_barrier_eV": 3.48, "hole_barrier_eV": 2.31, "hse06_band_gap_eV": 5.78, "interface_energy_J_per_m2": 2.51, "interface_energy_with_no_reservoir_J_per_m2": 2.75, "values_are": "means over the cells", "cells_without_a_result": 0, "barrier_standard_error_eV": 0.27, "barrier_standard_error_is": "from the difference between a cell's two interfaces", "chemical_potentials_against_the_elements_eV": {"B": -1.32, "N": -1.32, "Sc": -0.49, "Ni": -0.49}, "cells": [{"contact_face": "(100)", "contact_strains_percent": [2.7, 2.7], "area_angstrom2": 52.2, "formula": "B74N74Ni20Sc25", "electron_barrier_eV": 3.51, "hole_barrier_eV": 2.27, "interface_energy_J_per_m2": 2.35, "k_mesh": [4, 4, 1], "largest_force_eV_per_angstrom": 0.264, "relaxation_settled": false, "thickest_mixed_layer_angstrom": 0.0, "contact_atoms": 45, "contact_atoms_over_3.6_angstrom_from_the_semiconductors": 27, "structure_from_the_learned_potential": {"lattice_angstrom": [[5.11, 5.11, 0.0], [-5.11, 5.11, 0.0], [3.614, 0.651, 31.564]], "species": ["Sc", "Sc", "Sc", "Sc", "Sc", "Ni", "Ni", "Ni", "Ni", "Ni", "Sc", "Sc", "Sc", "Sc", "Sc", "N", "B", "N", "N", "N", "N", "B", "B", "B", "B", "B", "B", "B", "B", "N", "N", "N", "N", "N", "N", "N", "N", "B", "B", "B", "B", "B", "B", "B", "B", "N", "N", "N", "N", "N", "N", "N", "N", "B", "B", "B", "B", "B", "B", "B", "B", "N", "N", "N", "N", "N", "N", "N", "N", "B", "B", "B", "B", "B", "B", "B", "B", "N", "N", "N", "N", "N", "N", "N", "N", "B", "B", "B", "B", "B", "B", "B", "B", "N", "N", "N", "N", "N", "N", "N", "N", "B", "B", "B", "B", "B", "B", "B", "B", "N", "N", "N", "N", "N", "N", "N", "N", "B", "B", "B", "B", "B", "B", "B", "B", "N", "N", "N", "N", "N", "N", "N", "N", "B", "B", "B", "B", "B", "B", "B", "B", "N", "N", "N", "N", "N", "N", "N", "N", "B", "B", "B", "B", "B", "B", "B", "B", "N", "N", "N", "N", "B", "N", "Sc", "Sc", "Sc", "Sc", "Sc", "Ni", "Ni", "Ni", "Ni", "Ni", "Sc", "Sc", "Sc", "Sc", "Sc", "Ni", "Ni", "Ni", "Ni", "Ni", "Sc", "Sc", "Sc", "Sc", "Sc", "Ni", "Ni", "Ni", "Ni", "Ni"], "cartesian_positions_angstrom": [[2.427, 2.535, -12.74], [-0.561, 3.525, -12.726], [-3.663, 4.551, -12.665], [0.491, 6.576, -12.679], [3.465, 5.534, -12.643], [-1.534, 5.649, -11.47], [-0.64, 8.544, -11.345], [2.526, 7.648, -11.318], [0.313, 1.427, -11.294], [1.483, 4.637, -10.791], [-2.674, 7.373, -9.648], [-0.746, 3.672, -9.575], [-3.863, 4.285, -9.476], [0.131, 6.497, -9.397], [3.502, 5.692, -9.319], [-2.206, 5.156, -8.619], [1.376, 4.508, -8.349], [1.255, 7.699, -8.132], [-1.274, 7.718, -8.13], [-1.279, 2.422, -8.091], [1.272, 2.894, -8.047], [2.542, 7.636, -7.31], [-0.019, 7.717, -7.284], [-0.021, 2.556, -7.249], [2.594, 2.616, -7.223], [-2.481, 5.128, -7.217], [2.768, 5.059, -7.116], [0.237, 5.052, -7.115], [4.695, 5.109, -7.09], [-2.57, 6.381, -6.36], [-2.547, 3.857, -6.362], [-0.004, 6.349, -6.354], [-0.002, 1.266, -6.33], [-0.017, 8.957, -6.313], [2.541, 6.391, -6.289], [-0.027, 3.836, -6.275], [2.598, 3.809, -6.216], [-3.832, 3.854, -5.432], [-1.272, 6.368, -5.414], [-3.843, 6.368, -5.419], [1.286, 6.382, -5.406], [-1.289, 3.848, -5.392], [3.812, 6.409, -5.387], [1.296, 3.824, -5.368], [-1.264, 8.93, -5.346], [1.279, 7.671, -4.523], [1.279, 2.539, -4.51], [-1.285, 2.567, -4.504], [-3.827, 5.108, -4.514], [-1.264, 7.642, -4.501], [-1.293, 5.111, -4.507], [3.843, 5.12, -4.496], [1.272, 5.108, -4.499], [5.115, 5.113, -3.605], [0.001, 2.556, -3.608], [-2.557, 2.562, -3.605], [-2.559, 5.112, -3.604], [2.559, 2.546, -3.602], [2.558, 5.11, -3.602], [-0.006, 5.111, -3.606], [0.008, 7.661, -3.605], [0.0, 1.278, -2.71], [0.0, 3.832, -2.71], [-2.555, 3.832, -2.71], [-2.555, 6.387, -2.71], [2.555, 3.832, -2.71], [2.555, 6.387, -2.71], [0.0, 6.387, -2.71], [0.0, 8.942, -2.71], [-3.832, 3.832, -1.807], [1.278, 1.278, -1.807], [3.832, 6.387, -1.807], [-1.278, 3.832, -1.807], [-1.278, 6.387, -1.807], [3.832, 3.832, -1.807], [1.278, 3.832, -1.807], [1.278, 6.387, -1.807], [-3.832, 5.11, -0.903], [1.278, 2.555, -0.903], [-1.278, 2.555, -0.903], [-1.278, 5.11, -0.903], [-1.278, 7.665, -0.903], [3.832, 5.11, -0.903], [1.278, 5.11, -0.903], [1.278, 7.665, -0.903], [-2.555, 2.555, 0.0], [-2.555, 5.11, 0.0], [5.11, 5.11, 0.0], [0.0, 2.555, 0.0], [0.0, 5.11, 0.0], [0.0, 7.665, 0.0], [2.555, 2.555, 0.0], [2.555, 5.11, 0.0], [-2.555, 3.832, 0.903], [-2.555, 6.387, 0.903], [0.0, 1.278, 0.903], [0.0, 3.832, 0.903], [0.0, 6.387, 0.903], [0.0, 8.942, 0.903], [2.555, 3.832, 0.903], [2.555, 6.387, 0.903], [3.832, 6.387, 1.807], [-1.278, 3.832, 1.807], [-3.832, 3.832, 1.807], [1.278, 1.278, 1.807], [1.278, 3.832, 1.807], [1.278, 6.387, 1.807], [-1.278, 6.387, 1.807], [3.832, 3.832, 1.807], [-1.278, 2.555, 2.71], [-1.278, 5.11, 2.71], [-3.832, 5.11, 2.71], [1.278, 2.555, 2.71], [1.278, 5.11, 2.71], [1.278, 7.665, 2.71], [-1.278, 7.665, 2.71], [3.832, 5.11, 2.71], [5.118, 5.116, 3.611], [-0.003, 2.551, 3.611], [2.556, 7.664, 3.61], [-2.554, 5.117, 3.608], [2.558, 2.554, 3.605], [2.557, 5.112, 3.603], [-0.008, 5.114, 3.612], [0.002, 7.667, 3.609], [2.553, 6.389, 4.508], [2.561, 3.826, 4.497], [-0.026, 3.822, 4.508], [-0.014, 6.395, 4.519], [-2.552, 3.845, 4.507], [0.015, 8.95, 4.511], [-2.554, 6.387, 4.52], [0.008, 1.28, 4.534], [1.263, 3.819, 5.354], [1.27, 6.372, 5.378], [3.853, 3.852, 5.395], [-3.812, 3.848, 5.4], [3.825, 6.376, 5.412], [-1.298, 3.821, 5.422], [-1.292, 6.398, 5.431], [-3.808, 6.392, 5.442], [1.258, 5.064, 6.228], [1.284, 7.695, 6.284], [3.84, 5.123, 6.298], [1.3, 2.575, 6.326], [-1.285, 7.667, 6.344], [-1.314, 2.552, 6.361], [-1.282, 5.118, 6.366], [-3.801, 5.106, 6.368], [2.559, 2.972, 7.108], [2.499, 7.42, 7.128], [2.511, 4.906, 7.129], [-2.533, 5.041, 7.225], [0.064, 5.069, 7.238], [0.008, 7.679, 7.265], [0.05, 2.567, 7.294], [5.089, 5.12, 7.317], [0.345, 6.39, 8.064], [-0.117, 8.94, 8.101], [0.053, 3.822, 8.142], [0.037, 1.292, 8.144], [1.958, 6.291, 8.37], [-2.501, 4.789, 8.63], [3.163, 4.166, 9.325], [-1.144, 2.402, 9.432], [-3.363, 6.442, 9.482], [1.149, 8.429, 9.582], [-0.299, 5.225, 9.654], [2.085, 6.177, 10.803], [-1.12, 7.34, 11.305], [-0.024, 0.05, 11.319], [0.869, 3.169, 11.366], [-1.995, 4.076, 11.507], [2.988, 4.183, 12.636], [-3.106, 6.206, 12.69], [-1.088, 2.05, 12.711], [0.974, 8.222, 12.716], [-0.004, 5.228, 12.76], [0.963, 3.154, 14.274], [-0.052, 0.052, 14.266], [-1.079, 7.249, 14.27], [-2.086, 4.169, 14.294], [1.985, 6.206, 14.342], [-1.074, 2.135, 15.795], [3.011, 4.168, 15.753], [-3.118, 6.209, 15.788], [0.968, 8.252, 15.778], [-0.056, 5.192, 15.827], [0.999, 3.145, 17.3], [-0.047, 0.085, 17.224], [-1.104, 7.234, 17.306], [-2.107, 4.166, 17.318], [1.996, 6.223, 17.297]]}, "structure_relaxed_in_r2scan": {"lattice_angstrom": [[5.11, 5.11, 0.0], [-5.11, 5.11, 0.0], [3.627, 0.708, 31.41]], "species": ["Sc", "Sc", "Sc", "Sc", "Sc", "Ni", "Ni", "Ni", "Ni", "Ni", "Sc", "Sc", "Sc", "Sc", "Sc", "N", "B", "N", "N", "N", "N", "B", "B", "B", "B", "B", "B", "B", "B", "N", "N", "N", "N", "N", "N", "N", "N", "B", "B", "B", "B", "B", "B", "B", "B", "N", "N", "N", "N", "N", "N", "N", "N", "B", "B", "B", "B", "B", "B", "B", "B", "N", "N", "N", "N", "N", "N", "N", "N", "B", "B", "B", "B", "B", "B", "B", "B", "N", "N", "N", "N", "N", "N", "N", "N", "B", "B", "B", "B", "B", "B", "B", "B", "N", "N", "N", "N", "N", "N", "N", "N", "B", "B", "B", "B", "B", "B", "B", "B", "N", "N", "N", "N", "N", "N", "N", "N", "B", "B", "B", "B", "B", "B", "B", "B", "N", "N", "N", "N", "N", "N", "N", "N", "B", "B", "B", "B", "B", "B", "B", "B", "N", "N", "N", "N", "N", "N", "N", "N", "B", "B", "B", "B", "B", "B", "B", "B", "N", "N", "N", "N", "B", "N", "Sc", "Sc", "Sc", "Sc", "Sc", "Ni", "Ni", "Ni", "Ni", "Ni", "Sc", "Sc", "Sc", "Sc", "Sc", "Ni", "Ni", "Ni", "Ni", "Ni", "Sc", "Sc", "Sc", "Sc", "Sc", "Ni", "Ni", "Ni", "Ni", "Ni"], "cartesian_positions_angstrom": [[2.385, 2.515, -12.676], [-0.603, 3.508, -12.663], [-3.719, 4.532, -12.633], [0.423, 6.579, -12.614], [3.418, 5.526, -12.573], [-1.597, 5.61, -11.462], [-0.688, 8.566, -11.318], [2.474, 7.63, -11.333], [0.278, 1.394, -11.295], [1.464, 4.642, -10.828], [-2.707, 7.314, -9.619], [-0.777, 3.695, -9.563], [-3.894, 4.288, -9.445], [0.142, 6.524, -9.391], [3.537, 5.699, -9.272], [-2.252, 5.145, -8.617], [1.341, 4.491, -8.386], [1.267, 7.696, -8.142], [-1.272, 7.695, -8.156], [-1.287, 2.442, -8.102], [1.258, 2.894, -8.077], [2.546, 7.649, -7.303], [-0.011, 7.72, -7.282], [-0.028, 2.557, -7.253], [2.591, 2.624, -7.229], [-2.485, 5.131, -7.215], [2.609, 5.07, -7.127], [0.273, 5.058, -7.117], [4.823, 5.117, -7.209], [-2.56, 6.392, -6.368], [-2.548, 3.862, -6.359], [0.01, 6.362, -6.359], [0.002, 1.272, -6.343], [-0.023, 8.965, -6.329], [2.538, 6.383, -6.3], [-0.02, 3.838, -6.286], [2.587, 3.823, -6.24], [-3.839, 3.857, -5.448], [-1.269, 6.378, -5.434], [-3.841, 6.368, -5.44], [1.291, 6.395, -5.411], [-1.286, 3.853, -5.407], [3.824, 6.4, -5.416], [1.291, 3.815, -5.38], [-1.266, 8.934, -5.38], [1.274, 7.678, -4.529], [1.274, 2.539, -4.517], [-1.281, 2.564, -4.516], [-3.83, 5.111, -4.521], [-1.268, 7.649, -4.509], [-1.281, 5.122, -4.513], [3.837, 5.115, -4.5], [1.279, 5.109, -4.506], [5.111, 5.113, -3.612], [-0.001, 2.552, -3.611], [-2.558, 2.559, -3.617], [-2.556, 5.112, -3.614], [2.553, 2.545, -3.611], [2.556, 5.113, -3.605], [0.004, 5.112, -3.609], [0.005, 7.663, -3.613], [0.0, 1.278, -2.71], [0.0, 3.832, -2.71], [-2.555, 3.832, -2.71], [-2.555, 6.387, -2.71], [2.555, 3.832, -2.71], [2.555, 6.387, -2.71], [0.0, 6.387, -2.71], [0.0, 8.942, -2.71], [-3.832, 3.832, -1.807], [1.278, 1.278, -1.807], [3.832, 6.387, -1.807], [-1.278, 3.832, -1.807], [-1.278, 6.387, -1.807], [3.832, 3.832, -1.807], [1.278, 3.832, -1.807], [1.278, 6.387, -1.807], [-3.832, 5.11, -0.903], [1.278, 2.555, -0.903], [-1.278, 2.555, -0.903], [-1.278, 5.11, -0.903], [-1.278, 7.665, -0.903], [3.832, 5.11, -0.903], [1.278, 5.11, -0.903], [1.278, 7.665, -0.903], [-2.555, 2.555, 0.0], [-2.555, 5.11, 0.0], [5.11, 5.11, 0.0], [0.0, 2.555, 0.0], [0.0, 5.11, 0.0], [0.0, 7.665, 0.0], [2.555, 2.555, 0.0], [2.555, 5.11, 0.0], [-2.555, 3.832, 0.903], [-2.555, 6.387, 0.903], [0.0, 1.278, 0.903], [0.0, 3.832, 0.903], [0.0, 6.387, 0.903], [0.0, 8.942, 0.903], [2.555, 3.832, 0.903], [2.555, 6.387, 0.903], [3.832, 6.387, 1.807], [-1.278, 3.832, 1.807], [-3.832, 3.832, 1.807], [1.278, 1.278, 1.807], [1.278, 3.832, 1.807], [1.278, 6.387, 1.807], [-1.278, 6.387, 1.807], [3.832, 3.832, 1.807], [-1.278, 2.555, 2.71], [-1.278, 5.11, 2.71], [-3.832, 5.11, 2.71], [1.278, 2.555, 2.71], [1.278, 5.11, 2.71], [1.278, 7.665, 2.71], [-1.278, 7.665, 2.71], [3.832, 5.11, 2.71], [5.114, 5.117, 3.617], [-0.002, 2.555, 3.614], [2.557, 7.663, 3.609], [-2.553, 5.118, 3.615], [2.558, 2.554, 3.612], [2.558, 5.109, 3.606], [-0.01, 5.11, 3.611], [-0.003, 7.661, 3.612], [2.556, 6.388, 4.506], [2.568, 3.827, 4.5], [-0.014, 3.825, 4.515], [-0.014, 6.387, 4.52], [-2.551, 3.841, 4.51], [0.007, 8.946, 4.51], [-2.559, 6.388, 4.527], [0.01, 1.287, 4.528], [1.276, 3.82, 5.38], [1.263, 6.371, 5.382], [3.85, 3.845, 5.421], [-3.817, 3.842, 5.407], [3.84, 6.379, 5.414], [-1.294, 3.824, 5.429], [-1.297, 6.396, 5.44], [-3.814, 6.396, 5.452], [1.264, 5.075, 6.244], [1.285, 7.684, 6.283], [3.83, 5.132, 6.304], [1.299, 2.581, 6.332], [-1.28, 7.663, 6.343], [-1.306, 2.55, 6.36], [-1.275, 5.113, 6.368], [-3.8, 5.103, 6.362], [2.564, 2.84, 7.214], [2.502, 7.389, 7.118], [2.515, 5.06, 7.127], [-2.532, 5.041, 7.22], [0.066, 5.073, 7.231], [0.005, 7.69, 7.252], [0.05, 2.563, 7.283], [5.097, 5.117, 7.304], [0.338, 6.405, 8.079], [-0.112, 8.949, 8.101], [0.027, 3.824, 8.159], [0.029, 1.285, 8.144], [1.935, 6.326, 8.387], [-2.521, 4.816, 8.626], [3.152, 4.133, 9.27], [-1.139, 2.402, 9.398], [-3.372, 6.468, 9.44], [1.148, 8.457, 9.558], [-0.357, 5.263, 9.619], [2.08, 6.209, 10.83], [-1.178, 7.376, 11.296], [-0.05, 0.101, 11.315], [0.872, 3.234, 11.328], [-2.058, 4.16, 11.47], [2.961, 4.248, 12.559], [-3.149, 6.275, 12.644], [-1.109, 2.135, 12.622], [0.934, 8.274, 12.644], [-0.047, 5.283, 12.683], [0.944, 3.214, 14.217], [-0.084, 0.12, 14.221], [-1.114, 7.306, 14.221], [-2.114, 4.226, 14.22], [1.976, 6.263, 14.22], [-1.093, 2.19, 15.708], [2.986, 4.229, 15.673], [-3.146, 6.26, 15.72], [0.944, 8.304, 15.693], [-0.079, 5.245, 15.727], [0.975, 3.194, 17.198], [-0.076, 0.139, 17.185], [-1.129, 7.285, 17.184], [-2.144, 4.212, 17.199], [1.969, 6.273, 17.184]]}}, {"contact_face": "(110)", "contact_strains_percent": [-0.6, -6.2], "area_angstrom2": 39.2, "formula": "B52N52Ni17Sc18", "electron_barrier_eV": 3.44, "hole_barrier_eV": 2.34, "interface_energy_J_per_m2": 2.67, "rough_electron_barriers_at_the_semiconductors_upper_and_lower_faces_from_the_field_in_its_middle_eV": [2.89, 3.99], "k_mesh": [6, 4, 1], "largest_force_eV_per_angstrom": 0.253, "relaxation_settled": true, "thickest_mixed_layer_angstrom": 0.0, "contact_atoms": 35, "contact_atoms_over_3.6_angstrom_from_the_semiconductors": 24, "structure_from_the_learned_potential": {"lattice_angstrom": [[5.11, 0.0, 0.0], [0.0, 7.665, 0.0], [-0.274, 0.678, 29.929]], "species": ["Ni", "Ni", "Sc", "Sc", "Sc", "Ni", "Ni", "Ni", "Ni", "Sc", "Sc", "Sc", "B", "B", "B", "N", "N", "N", "N", "N", "N", "B", "B", "B", "B", "B", "B", "N", "N", "N", "N", "N", "N", "B", "B", "B", "B", "B", "B", "N", "N", "N", "N", "N", "N", "B", "B", "B", "B", "B", "B", "N", "N", "N", "N", "N", "N", "B", "B", "B", "B", "B", "B", "N", "N", "N", "N", "N", "N", "B", "B", "B", "B", "B", "B", "N", "N", "N", "N", "N", "N", "B", "B", "B", "B", "B", "B", "N", "N", "N", "N", "N", "N", "B", "B", "B", "B", "B", "B", "N", "N", "N", "N", "N", "N", "B", "B", "B", "B", "B", "B", "N", "N", "N", "N", "B", "Sc", "Sc", "Ni", "Sc", "Ni", "Ni", "Ni", "Sc", "Sc", "Sc", "Ni", "Sc", "Sc", "Sc", "Ni", "Ni", "Ni", "Sc", "Sc", "Sc", "Ni", "Ni", "Ni"], "cartesian_positions_angstrom": [[5.56, 6.398, -11.147], [2.122, 3.869, -11.195], [1.263, 1.306, -10.995], [4.687, 3.864, -10.931], [2.999, 6.418, -10.901], [3.796, 1.334, -10.832], [2.38, 2.641, -9.089], [4.988, 7.616, -9.1], [2.793, 4.839, -9.007], [0.107, 5.331, -8.052], [2.52, 0.031, -8.036], [4.995, 2.335, -8.027], [2.483, 2.554, -7.144], [5.082, 7.66, -7.106], [2.625, 5.127, -7.114], [0.0, 3.831, -6.393], [2.553, 3.834, -6.338], [2.548, 1.351, -6.292], [0.002, 6.449, -6.277], [2.555, 6.332, -6.287], [5.105, 1.209, -6.276], [3.899, 3.833, -5.463], [1.211, 3.831, -5.464], [1.273, 1.276, -5.396], [3.833, 6.39, -5.395], [3.825, 1.282, -5.397], [1.282, 6.386, -5.395], [3.848, 5.106, -4.512], [3.846, 2.563, -4.513], [1.267, 2.559, -4.514], [1.266, 5.1, -4.512], [3.817, 7.669, -4.492], [1.294, -0.002, -4.492], [2.556, 0.0, -3.593], [2.557, 2.562, -3.619], [2.557, 5.102, -3.62], [5.112, 0.001, -3.601], [5.113, 2.558, -3.61], [5.114, 5.107, -3.609], [2.555, 1.278, -2.71], [2.555, 3.832, -2.71], [2.555, 6.387, -2.71], [5.11, 1.278, -2.71], [5.11, 3.832, -2.71], [5.11, 6.387, -2.71], [3.832, 6.387, -1.807], [3.832, 1.278, -1.807], [3.832, 3.832, -1.807], [1.278, 6.387, -1.807], [1.278, 1.278, -1.807], [1.278, 3.832, -1.807], [3.832, 7.665, -0.903], [3.832, 2.555, -0.903], [3.832, 5.11, -0.903], [1.278, 7.665, -0.903], [1.278, 2.555, -0.903], [1.278, 5.11, -0.903], [0.0, 5.11, 0.0], [0.0, 0.0, 0.0], [0.0, 2.555, 0.0], [2.555, 5.11, 0.0], [2.555, 0.0, 0.0], [2.555, 2.555, 0.0], [0.0, 6.387, 0.903], [0.0, 1.278, 0.903], [0.0, 3.832, 0.903], [2.555, 6.387, 0.903], [2.555, 1.278, 0.903], [2.555, 3.832, 0.903], [1.278, 3.832, 1.807], [1.278, 6.387, 1.807], [1.278, 1.278, 1.807], [3.832, 3.832, 1.807], [3.832, 6.387, 1.807], [3.832, 1.278, 1.807], [1.278, 5.11, 2.71], [1.278, 7.665, 2.71], [1.278, 2.555, 2.71], [3.832, 5.11, 2.71], [3.832, 7.665, 2.71], [3.832, 2.555, 2.71], [2.552, 2.55, 3.604], [2.55, 5.114, 3.606], [2.551, 0.0, 3.611], [0.004, 2.55, 3.606], [0.007, 5.111, 3.603], [0.004, 0.002, 3.604], [0.009, 3.829, 4.503], [2.552, 3.832, 4.504], [0.005, 1.271, 4.517], [0.008, 6.393, 4.509], [2.551, 1.273, 4.524], [2.55, 6.393, 4.521], [3.829, 3.825, 5.37], [3.834, 1.282, 5.397], [3.842, 6.377, 5.392], [1.29, 3.813, 5.398], [1.276, 1.286, 5.432], [1.274, 6.396, 5.423], [3.832, 2.575, 6.272], [3.844, 5.112, 6.283], [3.842, 7.633, 6.303], [1.279, 5.127, 6.309], [1.272, 2.541, 6.332], [1.266, 0.003, 6.405], [0.009, 4.862, 7.032], [5.072, 0.143, 7.178], [5.06, 2.62, 7.216], [2.603, 2.579, 7.248], [2.542, 5.087, 7.295], [2.609, 7.61, 7.298], [5.115, 3.941, 8.095], [2.55, 3.808, 8.098], [2.641, 6.331, 8.152], [2.813, 1.291, 8.152], [4.504, 1.215, 8.378], [1.168, 2.787, 9.384], [3.759, 4.757, 9.488], [4.931, 7.322, 9.621], [2.3, 7.497, 9.812], [3.717, 1.979, 10.085], [-0.054, 3.392, 11.786], [3.506, 5.938, 11.99], [0.94, 5.754, 11.925], [4.638, 0.79, 11.998], [2.551, 3.238, 12.182], [2.043, 0.665, 12.346], [0.966, 1.959, 14.456], [2.852, 7.081, 14.366], [4.454, 4.518, 14.273], [3.517, 2.007, 14.398], [0.295, 7.05, 14.252], [1.892, 4.581, 14.392], [4.376, 0.712, 16.728], [1.023, 5.852, 16.562], [2.743, 3.279, 16.64], [1.841, 0.716, 16.654], [3.588, 5.795, 16.782], [0.173, 3.308, 16.695]]}, "structure_relaxed_in_r2scan": {"lattice_angstrom": [[5.11, 0.0, 0.0], [0.0, 7.665, 0.0], [-0.593, 0.773, 29.925]], "species": ["Ni", "Ni", "Sc", "Sc", "Sc", "Ni", "Ni", "Ni", "Ni", "Sc", "Sc", "Sc", "B", "B", "B", "N", "N", "N", "N", "N", "N", "B", "B", "B", "B", "B", "B", "N", "N", "N", "N", "N", "N", "B", "B", "B", "B", "B", "B", "N", "N", "N", "N", "N", "N", "B", "B", "B", "B", "B", "B", "N", "N", "N", "N", "N", "N", "B", "B", "B", "B", "B", "B", "N", "N", "N", "N", "N", "N", "B", "B", "B", "B", "B", "B", "N", "N", "N", "N", "N", "N", "B", "B", "B", "B", "B", "B", "N", "N", "N", "N", "N", "N", "B", "B", "B", "B", "B", "B", "N", "N", "N", "N", "N", "N", "B", "B", "B", "B", "B", "B", "N", "N", "N", "N", "B", "Sc", "Sc", "Ni", "Sc", "Ni", "Ni", "Ni", "Sc", "Sc", "Sc", "Ni", "Sc", "Sc", "Sc", "Ni", "Ni", "Ni", "Sc", "Sc", "Sc", "Ni", "Ni", "Ni"], "cartesian_positions_angstrom": [[6.036, 6.254, -10.905], [2.428, 3.818, -11.225], [1.578, 1.257, -10.909], [5.007, 3.806, -10.91], [3.435, 6.381, -10.89], [4.089, 1.331, -10.923], [2.816, 2.689, -9.074], [5.079, 7.663, -9.069], [2.29, 4.931, -9.064], [-0.091, 5.351, -7.99], [2.545, -0.0, -8.036], [5.196, 2.315, -7.982], [2.628, 2.552, -7.148], [5.102, 7.664, -7.085], [2.477, 5.113, -7.142], [-0.004, 3.832, -6.396], [2.552, 3.831, -6.347], [2.546, 1.349, -6.321], [-0.001, 6.458, -6.26], [2.56, 6.316, -6.319], [5.109, 1.204, -6.26], [3.89, 3.836, -5.465], [1.213, 3.829, -5.465], [1.28, 1.285, -5.398], [3.826, 6.382, -5.398], [3.827, 1.274, -5.401], [1.279, 6.389, -5.399], [3.839, 5.103, -4.518], [3.838, 2.558, -4.523], [1.268, 2.564, -4.518], [1.27, 5.104, -4.521], [3.81, 7.664, -4.499], [1.299, 0.003, -4.502], [2.554, -0.0, -3.601], [2.554, 2.564, -3.624], [2.554, 5.101, -3.623], [5.11, 0.0, -3.614], [5.108, 2.559, -3.619], [5.11, 5.106, -3.619], [2.555, 1.278, -2.71], [2.555, 3.832, -2.71], [2.555, 6.387, -2.71], [5.11, 1.278, -2.71], [5.11, 3.832, -2.71], [5.11, 6.387, -2.71], [3.832, 6.387, -1.807], [3.832, 1.278, -1.807], [3.832, 3.832, -1.807], [1.278, 6.387, -1.807], [1.278, 1.278, -1.807], [1.278, 3.832, -1.807], [3.832, 7.665, -0.903], [3.832, 2.555, -0.903], [3.832, 5.11, -0.903], [1.278, 7.665, -0.903], [1.278, 2.555, -0.903], [1.278, 5.11, -0.903], [0.0, 5.11, 0.0], [0.0, 0.0, 0.0], [0.0, 2.555, 0.0], [2.555, 5.11, 0.0], [2.555, 0.0, 0.0], [2.555, 2.555, 0.0], [0.0, 6.387, 0.903], [0.0, 1.278, 0.903], [0.0, 3.832, 0.903], [2.555, 6.387, 0.903], [2.555, 1.278, 0.903], [2.555, 3.832, 0.903], [1.278, 3.832, 1.807], [1.278, 6.387, 1.807], [1.278, 1.278, 1.807], [3.832, 3.832, 1.807], [3.832, 6.387, 1.807], [3.832, 1.278, 1.807], [1.278, 5.11, 2.71], [1.278, 7.665, 2.71], [1.278, 2.555, 2.71], [3.832, 5.11, 2.71], [3.832, 7.665, 2.71], [3.832, 2.555, 2.71], [2.552, 2.547, 3.605], [2.55, 5.118, 3.612], [2.552, -0.004, 3.611], [0.003, 2.549, 3.61], [0.005, 5.104, 3.608], [0.003, 0.004, 3.608], [0.01, 3.824, 4.51], [2.553, 3.829, 4.501], [-0.001, 1.273, 4.522], [0.007, 6.391, 4.505], [2.547, 1.271, 4.521], [2.548, 6.398, 4.53], [3.825, 3.819, 5.384], [3.824, 1.288, 5.402], [3.846, 6.383, 5.404], [1.295, 3.806, 5.404], [1.277, 1.291, 5.44], [1.263, 6.394, 5.435], [3.831, 2.569, 6.289], [3.84, 5.114, 6.296], [3.836, 7.648, 6.298], [1.27, 5.114, 6.309], [1.277, 2.544, 6.342], [1.26, 0.011, 6.396], [0.006, 4.858, 7.032], [5.063, 0.187, 7.163], [5.063, 2.596, 7.224], [2.612, 2.574, 7.267], [2.522, 5.088, 7.296], [2.608, 7.61, 7.292], [5.097, 3.934, 8.099], [2.541, 3.816, 8.111], [2.617, 6.336, 8.151], [2.814, 1.276, 8.161], [4.524, 1.188, 8.412], [1.187, 2.864, 9.386], [3.77, 4.814, 9.45], [4.827, 7.375, 9.834], [2.181, 7.525, 9.756], [3.766, 1.991, 10.154], [0.026, 3.454, 11.85], [3.542, 6.059, 11.927], [0.973, 5.844, 12.032], [4.665, 0.864, 12.081], [2.641, 3.327, 12.2], [2.106, 0.761, 12.337], [1.058, 2.05, 14.466], [2.819, 7.138, 14.378], [4.472, 4.595, 14.332], [3.626, 2.045, 14.433], [0.268, 7.151, 14.386], [1.908, 4.642, 14.439], [4.464, 0.753, 16.729], [1.042, 5.897, 16.641], [2.77, 3.314, 16.653], [1.917, 0.759, 16.769], [3.603, 5.862, 16.726], [0.204, 3.332, 16.729]]}}], "notes_on_the_results": {"notes": ["the relaxation of cell 1 stopped before it had settled, so those values aren't a fully relaxed interface's", "the search could add or remove atoms at the chemical potentials given, as if from a reservoir, and the interface energy includes what that gained; had the two crystals been their only source, with pure elements left over, the same cells would give 2.75 J/m², or less if those elements reacted in turn"]}, "run_times": ["structure search with the learned potential PET-MAD, 2 runs (139 to 193 atoms): 762 to 922 s each on 16 vCPUs (AMD EPYC).", "r²SCAN relaxation in our DFT code, 2 runs (139 to 193 atoms): 389 to 398 s each on 16 vCPUs (AMD EPYC).", "r²SCAN single point in our DFT code (193 atoms): 648 s on 16 vCPUs (AMD EPYC).", "r²SCAN single point in our DFT code (139 atoms): 132 s on 16 vCPUs (Intel Xeon)."]}